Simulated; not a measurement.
{"formula": "Ti3CO3", "space_group": "P2_1/m", "property": "orbital make-up of the electronic states", "method": {"name": "r²SCAN, with Löwdin's projections of the states", "program": "our DFT code", "known_error": "In our tests on 61 crystals, our DFT code and VASP agreed within 0.05 eV on a centre and 1 point on a share nine times in ten, but another choice of orbitals often changes a share by 10 to 60% of itself, and typically moves a centre by 0.1 eV, or by 0.3 for an early metal's d and 0.7 for a metal's p."}, "notes": ["Our DFT code projects the states on free atoms' orbitals, made orthogonal by Löwdin's method, and our own script averages over energy, so counts and shares are approximate.", "A shell's centre is the mean energy of the middle 80% of its filled states, over all its element's atoms, and its marks are the means around their 10% and 90% points. Its count includes its share of the bonds, so a formally empty shell has one too.", "What a shell has below the lowest energy that is counted, as in the 2s bands of N, O and F, is left out, so its count can be short.", "Energies are from the Fermi level, and states are counted down to −12 eV. A shell may have gaps between its marks, so its centre is a mean and needn't be a level. Weight in a distant band can pull a mark far out, and the centre too.", "Densities of states are of both spins, and are converged to about 5%, except beside narrow peaks and in dips. Those at the Fermi level are averaged over about 0.1 eV, so beside a steep edge they take in its tail.", "The rest of the states lies in shells that aren't named, such as most elements' outer s, or in no orbital, as between the atoms. Most metals' empty p shells aren't projected on, so their neighbours' counts and shares take in part of that weight."], "values": {"filled_shells": {"Ti 3d": {"electrons_per_atom": 2.4, "centre_eV": -4.32, "lower_mark_eV": -7.6, "upper_mark_eV": -0.5}, "C 2p": {"electrons_per_atom": 3.4, "centre_eV": -4.07, "lower_mark_eV": -6.3, "upper_mark_eV": -3.0}, "O 2p": {"electrons_per_atom": 4.9, "centre_eV": -5.71, "lower_mark_eV": -7.2, "upper_mark_eV": -3.8}}, "states_at_the_fermi_level_per_eV_per_atom": 0.25, "mean_states_per_eV_per_atom_in_ranges_from_the_fermi_level": {"−1.5 to 0 eV": 0.18, "−0.3 to 0 eV": 0.24, "0 to 0.3 eV": 0.23, "0 to 1.5 eV": 0.58}, "shares_at_the_fermi_level_percent": {"Ti 3d": 88, "O 2p": 8, "C 2p": 2, "the rest": 2}, "states_at_the_fermi_level_per_eV_per_atom_of_its_element": {"Ti 3d": 0.51, "C 2p": 0.03, "O 2p": 0.048}}, "structure": {"cell": {"a": 6.021, "b": 2.992, "c": 8.279, "beta": 92.73}, "sites": [["Ti", "2e", 0.1121, 0.25, 0.3712], ["Ti", "2e", 0.1536, 0.25, 0.8836], ["Ti", "2e", 0.6291, 0.25, 0.3616], ["C", "2e", 0.1333, 0.25, 0.632], ["O", "2e", 0.0859, 0.25, 0.1227], ["O", "2e", 0.6256, 0.25, 0.618], ["O", "2e", 0.6421, 0.25, 0.1231]], "relaxed_in": "r²SCAN", "starting_structure": "a calculated one from the Alexandria database"}, "ground_state": {"method": "r²SCAN", "program": "our DFT code", "energy_above_hull_meV_per_atom": 27, "magnetic_order": "none"}, "notes_on_the_results": {"notes": ["Within 1.5 eV of the Fermi level the density of states, per eV and atom and averaged over about 0.1 eV, is highest (1.36) at the upper end of that range. Within 1.5 eV of the Fermi level it is lowest (0.022) at the lower end of that range."]}, "run_times": {"this_property": ["Our DFT code, r²SCAN single point with density of states (14 atoms, 360 k-points, 1,936-point k-mesh for the density of states): 31 s on 16 vCPUs (AMD EPYC)."]}}